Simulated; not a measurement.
{"formula": "HgCdTe2", "space_group": "Pmn2_1", "property": "point defect", "of": {"defect": "Hg on Cd's site"}, "method": {"name": "r²SCAN+rVV10 supercell at one k-point, searched from several starting structures in PBEsol, corrected for its size, and set against HSE06's band edges", "program": "VASP 6.6.1, with our DFT code for the band edges and the permittivity, and pydefect 0.10.1 for the correction"}, "notes": ["An electron that might trap itself beside it wasn't sought. Only the nearest neighbours are listed, so longer bonds may be left out.", "The remaining notes are on the crystal's structure and ground state.", "The ground state's two gaps alone don't show whether spin–orbit coupling has inverted the bands.", "With spin–orbit coupling a gap in r²SCAN+rVV10 is usually too narrow, unless the bands are inverted, so it needn't be nearer the real one than the gap without."], "caution": "Some of these results are doubtful; see the notes after them.", "values": {"host_band_gap_eV": 0.72, "stable_charges": [0], "transition_levels": [], "formation_energy_with_fermi_level_at_valence_band_top_eV": {"+2": 0.82, "0": 0.01}, "formation_energy_with_fermi_level_in_mid_gap_eV": 0.01, "growth_for_these_energies": {"favours_the_defect": "most", "chemical_potentials_from_elements_at_0_K_eV": {"Hg": 0.0, "Cd": -0.71}, "in_equilibrium_with": ["the phases into which the crystal would decompose, in its place", "solid CdTe from the Materials Project", "solid HgTe from the Materials Project"]}}, "structure": {"cell": {"a": 4.604, "b": 7.965, "c": 7.568}, "sites": [["Hg", "2a", 0, 0.0829, 0], ["Cd", "2a", 0, 0.4177, 0.4997], ["Te", "2a", 0, 0.0841, 0.3739], ["Te", "2a", 0, 0.4173, 0.8729]], "relaxed_in": "r²SCAN+rVV10", "starting_structure": "a calculated one from the Alexandria database"}, "ground_state": {"method": "r²SCAN+rVV10", "program": "our DFT code", "energy_above_hull_meV_per_atom": 9, "magnetic_order": "none"}, "notes_on_the_results": {"notes": ["Charges from +2 to −2 were calculated, in a supercell of 48 atoms whose images lie 11.0 Å apart. There, at one mean-value k-point, away from Γ, VASP relaxed 17 defect structures with PBEsol, and then, with r²SCAN+rVV10, the best at each charge that the defect held. A relaxation stops, often at its first step in the second functional, once it is predicted to gain under 4 meV more in the first or 8 meV in the second, and that gain is counted. One that runs out of steps may have up to 50 meV left. The size correction (after Kumagai and Oba) uses a static permittivity of 13.5 to 14.5 by axis, from our DFT code's perturbation theory with r²SCAN. That functional gives this crystal a direct gap of only 0.34 eV, so the permittivity is a rough one, from a coarse k-mesh that avoids the points of high symmetry.", "Aligned by the mean electrostatic potential, HSE06's valence-band top lies 0.21 eV below r²SCAN+rVV10's, and its conduction-band bottom 0.21 eV above r²SCAN+rVV10's, whose gap is 0.30 eV with the supercell's settings. These values leave out spin–orbit coupling, which narrows the ground state's gap by 0.23 eV. Unless it is said below, a deep level stays put while those edges move, so its depth changes by that edge's shift.", "The defect is neutral at every Fermi level, with no level in the gap. No positive state was found to be stable in the gap (though the crossing (+2/0) lies only 0.41 eV inside the valence band).", "At a charge of 0, it has 4 Te at 2.83 Å, where Cd had 4 Te at 2.82 Å.", "These energies put the crystal 9 meV per atom above its competing phases of other formulas, which is within the functional's error, so it is taken as level with them, which narrows the chemical potentials' range or fixes them.", "Another form of this crystal is 5 meV per atom lower, so this one may be unstable to a distortion that this supercell can't hold.", "The remaining notes are on the crystal's structure and ground state.", "In r²SCAN+rVV10, a gap as narrow as this crystal's is often half the real one, or less."], "on_the_method": {"known_error": "This sort of defect wasn't checked systematically, but donors' levels deeper than 0.1 eV were 0.4 eV from measured ones on average, and anion vacancies' 0.6 eV; formation energies were 0.5 eV off for Schottky and Frenkel pairs, nearly all in halides, and a like calculation of neutral oxygen vacancies was 0.8 eV off."}}, "run_times": {"this_property": ["Our DFT code, r²SCAN single point, 2 runs (8 atoms): 10 s (45 k-points) and 20 s (144 k-points) on 4 vCPUs.", "Our DFT code, r²SCAN single point with band energies (8 atoms, 90 k-points, bands at 111 k-points): 14 s on 16 vCPUs (AMD EPYC).", "Our DFT code, r²SCAN single point with band energies, 2 runs (8 atoms, 90 k-points, bands at 4 k-points): 15 to 18 s each on 4 vCPUs (AMD EPYC).", "Our DFT code, HSE06 single point (8 atoms, 54 k-points): 1.8 min on 16 vCPUs (AMD EPYC).", "Our DFT code, r²SCAN single point with band energies (8 atoms, 72 k-points, bands at 4 k-points): 15 s on 4 vCPUs (AMD EPYC).", "Our DFT code, r²SCAN DFPT permittivity and Born charges with their ground state (8 atoms, 45 k-points): 3.0 min on 16 vCPUs (AMD EPYC).", "Our DFT code, r²SCAN DFPT Γ-point phonons with their ground state (8 atoms, 45 k-points): 15 min on 16 vCPUs (AMD EPYC).", "pydefect, finite-size charge corrections, 14 runs: 2 to 4 s each on 4 vCPUs (Intel Xeon), summing to 34 s.", "Its runs, timed or not, include those on the perfect crystal, and any on an element, but not those behind its hull of competing phases."]}}